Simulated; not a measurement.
{"material": "amorphous Ba₀.₆La₀.₄O₁.₂ on InGaAs₂", "family": "amorphous insulators on silicon, germanium and other cubic channels", "design": {"channel": "InGaAs2", "host": "Ba", "guest": "La", "share": 0.4, "nitrogen": 0}, "what": "one periodic stack of amorphous Ba₀.₆La₀.₄O₁.₂ and InGaAs₂(001), with two interfaces", "formula": "Ba33Ga24In24La22As40O78", "method": "A stack is periodic, with two abrupt interfaces on InGaAs₂(001), and has no native oxide, interlayer, hydrogen or fixed charge. Both of the channel's faces end in Ga and In. The insulator has just enough extra anions to take the electrons of the faces' cut bonds. The channel is an unstrained, ordered cell of eight atoms, and not a random alloy. The insulator was melted and quenched between the faces by the learned potential PET-MAD, with every mass set to 25 u, under restraints that keep the channel whole, its back bonds free of anions, the anions apart and the film unpolarised. Then r²SCAN relaxed it for up to about eight steps at one k-point, with the channel's inner planes held, and lined up the two sides by the potentials at their atoms. The insulator's edges are medians over 6 cells of the glass alone, which PET-MAD quenched and r²SCAN relaxed. They are from PBE0 with 1/ε∞ of exact exchange, in one snapshot of PET-MAD's zero-point and 300 K vibrations. The channel's edges are HSE06's at r²SCAN's lattice, with the valence edge raised as spin–orbit coupling raises r²SCAN's. The code is our DFT code, but for the channel's lattice and spin–orbit shift and the glass's ε∞, which are VASP's.", "check_against_measurements": {"summary": "This method failed its check, against internal photoemission from one group on 12 channels and photoemission from seven groups on silicon. Between channels, a change in the insulator's conduction edge over the channel's valence edge was 0.68 eV off (root mean square), where 0.5 was allowed and predicting no change gives 0.70. A change of insulator was 0.69 eV off for electrons, against 0.64, and 0.87 for holes, against 0.92. Without silica, both were about twice as far off as predicting no change. Against internal photoemission, the conduction edges of insulators other than silica lay 0.5 eV too low on silicon, on average, and 0.5 eV too high on germanium. Barriers for holes were 0.7 eV too high on average, and Al₂O₃'s and HfO₂'s on silicon 0.9 to 2.3 eV too high. Nine of the alloy channels weren't compared, SiGe among them. The channel's gap, which the barrier for electrons subtracts, is unchecked, as are the density, the permittivity and the bonds.", "properties": {}}, "caveats": ["The potential feels no long-range field, and it sets where the ions near the interface end up, and so the interface's dipole. Melting eight pairs again in r²SCAN moved their mean barriers by up to 0.7 eV, and the standard errors leave that out.", "A stack has a gap if r²SCAN gives it over 0.3 eV at its one k-point. The others are averaged in, and the mean is unsound if they are the majority.", "By our own rule, a cell is partly crystallised if its cations' strongest Bragg peak is over half a perfect crystal's. Glassy ones have 0.15 to 0.4 of it, and some lie between.", "The hybrid's gaps of these glasses can miss those of real films by about 2 eV either way. Silica's is 9.9 eV against a measured 8.9 (Afanas'ev and Stesmans, 2000)."], "this_stack": {"electron_barrier_ev": 2.213, "hole_barrier_ev": 1.377, "r2scan_gap_at_one_k_point_ev": 1.575}, "mean_of_all_stacks": {"electron_barrier_ev": 1.946, "hole_barrier_ev": 1.646, "percent_with_a_gap": 100.0}, "partly_crystallised": false, "strongest_bragg_peak_of_the_cations": 0.247, "mean_atom_of_the_channel_faces": {"bonds_to_insulator_anions": 1.938, "bonds_to_insulator_cations": 0.0, "bonds_along_the_face": 0.0, "share_with_under_four_bonds": 0.062}, "largest_force_left_ev_angstrom": 0.096, "quench_ps": 14.4, "structure_from_learned_potential": {"lattice_angstrom": [[11.782, 0.0, 0.0], [0.0, 11.782, 0.0], [0.0, 0.0, 37.105]], "sites_fractional": [["Ga", 0.0046, 0.9984, 0.3928], ["In", 0.2133, 0.2108, 0.4016], ["Ga", 0.9914, 0.479, 0.3977], ["In", 0.2792, 0.7812, 0.3962], ["Ga", 0.4961, 0.9846, 0.398], ["In", 0.7719, 0.2629, 0.4006], ["Ga", 0.5092, 0.4931, 0.3842], ["In", 0.7817, 0.7804, 0.3986], ["As", 0.1155, 0.3633, 0.3588], ["As", 0.3858, 0.1281, 0.3617], ["As", 0.1235, 0.8736, 0.3555], ["As", 0.3841, 0.6281, 0.3562], ["As", 0.6292, 0.3621, 0.3542], ["As", 0.882, 0.1259, 0.3573], ["As", 0.6192, 0.8697, 0.3584], ["As", 0.8944, 0.6296, 0.36], ["Ga", 0.9988, 0.2495, 0.3169], ["In", 0.2556, 0.0059, 0.3175], ["Ga", 0.0027, 0.7497, 0.3173], ["In", 0.2449, 0.4946, 0.3176], ["Ga", 0.4961, 0.2463, 0.3169], ["In", 0.7472, 0.9992, 0.3175], ["Ga", 0.5049, 0.7516, 0.3163], ["In", 0.7585, 0.5083, 0.3176], ["As", 0.1151, 0.125, 0.2778], ["As", 0.385, 0.375, 0.2778], ["As", 0.1151, 0.625, 0.2778], ["As", 0.385, 0.875, 0.2778], ["As", 0.6151, 0.125, 0.2778], ["As", 0.885, 0.375, 0.2778], ["As", 0.6151, 0.625, 0.2778], ["As", 0.885, 0.875, 0.2778], ["Ga", 0.0, 0.0, 0.2381], ["In", 0.25, 0.25, 0.2381], ["Ga", 0.0, 0.5, 0.2381], ["In", 0.25, 0.75, 0.2381], ["Ga", 0.5, 0.0, 0.2381], ["In", 0.75, 0.25, 0.2381], ["Ga", 0.5, 0.5, 0.2381], ["In", 0.75, 0.75, 0.2381], ["As", 0.1151, 0.375, 0.1984], ["As", 0.385, 0.125, 0.1984], ["As", 0.1151, 0.875, 0.1984], ["As", 0.385, 0.625, 0.1984], ["As", 0.6151, 0.375, 0.1984], ["As", 0.885, 0.125, 0.1984], ["As", 0.6151, 0.875, 0.1984], ["As", 0.885, 0.625, 0.1984], ["Ga", 0.0, 0.25, 0.1588], ["In", 0.25, 0.0, 0.1588], ["Ga", 0.0, 0.75, 0.1588], ["In", 0.25, 0.5, 0.1588], ["Ga", 0.5, 0.25, 0.1588], ["In", 0.75, 0.0, 0.1588], ["Ga", 0.5, 0.75, 0.1588], ["In", 0.75, 0.5, 0.1588], ["As", 0.1151, 0.125, 0.1191], ["As", 0.385, 0.375, 0.1191], ["As", 0.1151, 0.625, 0.1191], ["As", 0.385, 0.875, 0.1191], ["As", 0.6151, 0.125, 0.1191], ["As", 0.885, 0.375, 0.1191], ["As", 0.6151, 0.625, 0.1191], ["As", 0.885, 0.875, 0.1191], ["Ga", 0.9985, 0.0052, 0.0795], ["In", 0.2465, 0.2539, 0.0786], ["Ga", 0.0042, 0.4955, 0.0813], ["In", 0.2524, 0.7502, 0.0788], ["Ga", 0.5027, 0.9993, 0.0802], ["In", 0.7528, 0.2456, 0.0781], ["Ga", 0.5, 0.4997, 0.0794], ["In", 0.7443, 0.7539, 0.0793], ["As", 0.1113, 0.3799, 0.036], ["As", 0.3876, 0.1254, 0.0418], ["As", 0.1181, 0.8857, 0.0409], ["As", 0.3865, 0.6247, 0.0362], ["As", 0.6181, 0.3786, 0.04], ["As", 0.8867, 0.1212, 0.0345], ["As", 0.6155, 0.8813, 0.0367], ["As", 0.8905, 0.6243, 0.0451], ["Ga", 0.9767, 0.2677, 0.9951], ["In", 0.2666, 0.9902, 0.0011], ["Ga", 0.9999, 0.7544, 0.0074], ["In", 0.2193, 0.5406, 0.9982], ["Ga", 0.501, 0.251, 0.0025], ["In", 0.7838, 0.9659, 0.995], ["Ga", 0.4834, 0.7668, 0.9974], ["In", 0.7743, 0.4898, 0.0054], ["Ba", 0.4662, 0.6718, 0.6283], ["Ba", 0.434, 0.3497, 0.7946], ["O", 0.1786, 0.6436, 0.6956], ["O", 0.3395, 0.8659, 0.809], ["O", 0.3412, 0.2999, 0.7337], ["O", 0.7238, 0.2443, 0.454], ["O", 0.6755, 0.5579, 0.6158], ["O", 0.0449, 0.2414, 0.9515], ["O", 0.0603, 0.5147, 0.4401], ["O", 0.6061, 0.4236, 0.7341], ["O", 0.9263, 0.1518, 0.5234], ["O", 0.6201, 0.8186, 0.7623], ["O", 0.1218, 0.041, 0.8646], ["La", 0.7057, 0.1659, 0.6321], ["La", 0.3043, 0.6601, 0.806], ["O", 0.5227, 0.7307, 0.5533], ["O", 0.8194, 0.8437, 0.6979], ["La", 0.2447, 0.4712, 0.8799], ["La", 0.7656, 0.7478, 0.9323], ["La", 0.6523, 0.8639, 0.5735], ["Ba", 0.1789, 0.783, 0.9241], ["O", 0.2929, 0.2058, 0.5834], ["Ba", 0.2182, 0.9543, 0.4716], ["O", 0.7517, 0.5696, 0.9565], ["Ba", 0.1739, 0.1755, 0.7114], ["O", 0.5533, 0.7476, 0.9528], ["O", 0.1042, 0.3403, 0.5315], ["La", 0.5101, 0.9869, 0.9508], ["O", 0.8616, 0.3603, 0.9785], ["O", 0.6158, 0.6638, 0.6923], ["Ba", 0.458, 0.0962, 0.5484], ["O", 0.91, 0.8998, 0.4183], ["Ba", 0.5357, 0.1916, 0.7186], ["La", 0.2471, 0.2656, 0.9566], ["La", 0.4864, 0.9653, 0.7865], ["Ba", 0.852, 0.5471, 0.5722], ["Ba", 0.724, 0.2404, 0.5272], ["O", 0.9574, 0.2268, 0.7095], ["O", 0.2039, 0.0128, 0.6666], ["Ba", 0.8523, 0.0545, 0.7367], ["O", 0.8296, 0.4859, 0.6875], ["O", 0.0438, 0.031, 0.5934], ["O", 0.8919, 0.8294, 0.9809], ["Ba", 0.008, 0.7212, 0.4585], ["O", 0.3403, 0.5349, 0.5101], ["O", 0.5555, 0.2792, 0.6502], ["O", 0.257, 0.2683, 0.8943], ["Ba", 0.0237, 0.2424, 0.8801], ["O", 0.6947, 0.9337, 0.5146], ["O", 0.8755, 0.263, 0.6135], ["Ba", 0.9782, 0.6372, 0.8399], ["O", 0.1014, 0.6685, 0.9801], ["O", 0.5742, 0.1642, 0.969], ["La", 0.1334, 0.6388, 0.6355], ["O", 0.3847, 0.8997, 0.4199], ["Ba", 0.4909, 0.2453, 0.4496], ["O", 0.2932, 0.0724, 0.9523], ["Ba", 0.9366, 0.92, 0.5465], ["O", 0.2824, 0.6706, 0.8768], ["O", 0.0488, 0.4605, 0.8773], ["Ba", 0.4859, 0.782, 0.8722], ["O", 0.1816, 0.3601, 0.6678], ["Ba", 0.7267, 0.2545, 0.9303], ["La", 0.9658, 0.3701, 0.6624], ["Ba", 0.9839, 0.5217, 0.9395], ["O", 0.6438, 0.0772, 0.5832], ["O", 0.6117, 0.4115, 0.9001], ["O", 0.6224, 0.9421, 0.8329], ["Ba", 0.2466, 0.9833, 0.6044], ["La", 0.6608, 0.1533, 0.8324], ["O", 0.2674, 0.7586, 0.6086], ["Ba", 0.9146, 0.9607, 0.8839], ["O", 0.577, 0.0329, 0.4367], ["O", 0.0716, 0.9314, 0.7335], ["O", 0.7423, 0.7205, 0.4484], ["O", 0.8206, 0.7694, 0.5864], ["Ba", 0.7794, 0.0248, 0.4616], ["O", 0.0854, 0.8304, 0.5104], ["Ba", 0.7214, 0.5033, 0.4571], ["La", 0.6309, 0.4663, 0.6714], ["La", 0.2933, 0.485, 0.7127], ["O", 0.8722, 0.3974, 0.4165], ["O", 0.2197, 0.7363, 0.4457], ["O", 0.3689, 0.455, 0.5877], ["La", 0.0264, 0.2152, 0.5728], ["O", 0.9617, 0.733, 0.9055], ["La", 0.3132, 0.0932, 0.8702], ["Ba", 0.9915, 0.7215, 0.7288], ["O", 0.1164, 0.705, 0.7915], ["Ba", 0.2825, 0.5199, 0.4468], ["O", 0.9095, 0.8687, 0.8232], ["O", 0.3721, 0.9303, 0.5156], ["Ba", 0.2909, 0.7307, 0.5384], ["O", 0.418, 0.4916, 0.6665], ["O", 0.4094, 0.3503, 0.9786], ["O", 0.5215, 0.6142, 0.8198], ["Ba", 0.5249, 0.5136, 0.9498], ["O", 0.6622, 0.3459, 0.8165], ["O", 0.2557, 0.2819, 0.4507], ["La", 0.7932, 0.7064, 0.6486], ["O", 0.4556, 0.9785, 0.7236], ["O", 0.7209, 0.9572, 0.9425], ["O", 0.5089, 0.4718, 0.4315], ["Ba", 0.7921, 0.3797, 0.7604], ["Ba", 0.5379, 0.8342, 0.4793], ["O", 0.625, 0.8312, 0.6361], ["O", 0.4411, 0.9769, 0.8963], ["Ba", 0.9875, 0.9643, 0.66], ["Ba", 0.2672, 0.8607, 0.7093], ["O", 0.741, 0.4498, 0.5217], ["La", 0.7351, 0.795, 0.8146], ["O", 0.2218, 0.4822, 0.9457], ["O", 0.7035, 0.7078, 0.8738], ["O", 0.0032, 0.5065, 0.6178], ["La", 0.6625, 0.5118, 0.849], ["O", 0.0915, 0.0929, 0.4223], ["O", 0.4406, 0.1418, 0.8221], ["O", 0.6887, 0.1339, 0.7728], ["O", 0.7815, 0.5907, 0.7978], ["O", 0.3664, 0.8581, 0.9801], ["Ba", 0.5444, 0.5172, 0.5486], ["Ba", 0.1137, 0.9191, 0.8019], ["La", 0.6257, 0.8812, 0.6981], ["La", 0.3545, 0.3305, 0.6321], ["O", 0.2788, 0.468, 0.8205], ["O", 0.4836, 0.2777, 0.5159], ["O", 0.3883, 0.6121, 0.7503], ["O", 0.8179, 0.1588, 0.873], ["La", 0.5813, 0.6193, 0.7546], ["Ba", 0.0249, 0.2949, 0.4716], ["O", 0.7028, 0.0709, 0.685], ["La", 0.2974, 0.3615, 0.5356], ["O", 0.9935, 0.7543, 0.653]]}, "structure_after_r2scan": {"lattice_angstrom": [[11.782, 0.0, 0.0], [0.0, 11.782, 0.0], [0.0, 0.0, 37.105]], "sites_fractional": [["Ga", 0.0014, 0.9982, 0.3919], ["In", 0.2098, 0.2122, 0.402], ["Ga", 0.9861, 0.4811, 0.3968], ["In", 0.2749, 0.7822, 0.397], ["Ga", 0.4918, 0.9872, 0.3979], ["In", 0.765, 0.2646, 0.3998], ["Ga", 0.505, 0.4934, 0.3846], ["In", 0.7788, 0.7806, 0.3992], ["As", 0.1125, 0.3637, 0.3585], ["As", 0.3831, 0.1308, 0.3612], ["As", 0.1212, 0.873, 0.3549], ["As", 0.3829, 0.6312, 0.3561], ["As", 0.6243, 0.3635, 0.3533], ["As", 0.8799, 0.1281, 0.357], ["As", 0.6163, 0.8699, 0.3586], ["As", 0.8924, 0.6324, 0.3591], ["Ga", 0.9979, 0.249, 0.3169], ["In", 0.2552, 0.0055, 0.318], ["Ga", 0.0023, 0.7499, 0.3169], ["In", 0.245, 0.4945, 0.3183], ["Ga", 0.4941, 0.2455, 0.3168], ["In", 0.7464, 0.9984, 0.3181], ["Ga", 0.5048, 0.7517, 0.3165], ["In", 0.7576, 0.5078, 0.318], ["As", 0.1151, 0.125, 0.2778], ["As", 0.385, 0.375, 0.2778], ["As", 0.1151, 0.625, 0.2778], ["As", 0.385, 0.875, 0.2778], ["As", 0.6151, 0.125, 0.2778], ["As", 0.885, 0.375, 0.2778], ["As", 0.6151, 0.625, 0.2778], ["As", 0.885, 0.875, 0.2778], ["Ga", 0.0, 0.0, 0.2381], ["In", 0.25, 0.25, 0.2381], ["Ga", 0.0, 0.5, 0.2381], ["In", 0.25, 0.75, 0.2381], ["Ga", 0.5, 0.0, 0.2381], ["In", 0.75, 0.25, 0.2381], ["Ga", 0.5, 0.5, 0.2381], ["In", 0.75, 0.75, 0.2381], ["As", 0.1151, 0.375, 0.1984], ["As", 0.385, 0.125, 0.1984], ["As", 0.1151, 0.875, 0.1984], ["As", 0.385, 0.625, 0.1984], ["As", 0.6151, 0.375, 0.1984], ["As", 0.885, 0.125, 0.1984], ["As", 0.6151, 0.875, 0.1984], ["As", 0.885, 0.625, 0.1984], ["Ga", 0.0, 0.25, 0.1588], ["In", 0.25, 0.0, 0.1588], ["Ga", 0.0, 0.75, 0.1588], ["In", 0.25, 0.5, 0.1588], ["Ga", 0.5, 0.25, 0.1588], ["In", 0.75, 0.0, 0.1588], ["Ga", 0.5, 0.75, 0.1588], ["In", 0.75, 0.5, 0.1588], ["As", 0.1151, 0.125, 0.1191], ["As", 0.385, 0.375, 0.1191], ["As", 0.1151, 0.625, 0.1191], ["As", 0.385, 0.875, 0.1191], ["As", 0.6151, 0.125, 0.1191], ["As", 0.885, 0.375, 0.1191], ["As", 0.6151, 0.625, 0.1191], ["As", 0.885, 0.875, 0.1191], ["Ga", 0.9986, 0.0041, 0.0794], ["In", 0.2462, 0.2547, 0.0783], ["Ga", 0.0018, 0.4969, 0.0806], ["In", 0.2515, 0.7504, 0.0789], ["Ga", 0.5036, 0.9986, 0.0804], ["In", 0.7535, 0.2442, 0.078], ["Ga", 0.4975, 0.5014, 0.0794], ["In", 0.7464, 0.752, 0.0794], ["As", 0.1089, 0.3804, 0.0373], ["As", 0.3864, 0.1219, 0.0434], ["As", 0.1152, 0.8816, 0.0412], ["As", 0.3836, 0.6249, 0.0374], ["As", 0.6149, 0.3768, 0.0418], ["As", 0.8858, 0.1172, 0.0352], ["As", 0.6196, 0.8819, 0.0384], ["As", 0.8855, 0.6209, 0.0435], ["Ga", 0.9754, 0.2662, 0.997], ["In", 0.2649, 0.9869, 0.0024], ["Ga", 0.0003, 0.7486, 0.0064], ["In", 0.2199, 0.5342, 0.9976], ["Ga", 0.4917, 0.2556, 0.0048], ["In", 0.786, 0.9598, 0.9946], ["Ga", 0.4867, 0.7696, 0.0004], ["In", 0.7663, 0.4832, 0.0043], ["Ba", 0.4465, 0.6744, 0.6256], ["Ba", 0.4045, 0.3467, 0.7919], ["O", 0.1446, 0.6444, 0.6988], ["O", 0.3149, 0.8932, 0.8222], ["O", 0.3086, 0.3046, 0.7317], ["O", 0.7202, 0.2464, 0.4529], ["O", 0.6549, 0.5583, 0.6156], ["O", 0.0506, 0.2442, 0.9548], ["O", 0.0527, 0.5173, 0.4392], ["O", 0.5552, 0.4398, 0.7362], ["O", 0.9204, 0.147, 0.5195], ["O", 0.6057, 0.8307, 0.7599], ["O", 0.1022, 0.0342, 0.8682], ["La", 0.685, 0.178, 0.6332], ["La", 0.2808, 0.6786, 0.8082], ["O", 0.5075, 0.7368, 0.5506], ["O", 0.7942, 0.8557, 0.6961], ["La", 0.2371, 0.4696, 0.8782], ["La", 0.7552, 0.729, 0.9337], ["La", 0.6347, 0.8715, 0.5724], ["Ba", 0.1366, 0.7912, 0.9183], ["O", 0.2491, 0.216, 0.5815], ["Ba", 0.2083, 0.9592, 0.4718], ["O", 0.7344, 0.5403, 0.9529], ["Ba", 0.155, 0.1664, 0.7098], ["O", 0.5522, 0.7365, 0.9568], ["O", 0.0836, 0.3498, 0.5292], ["La", 0.5084, 0.0006, 0.9515], ["O", 0.8574, 0.3527, 0.9801], ["O", 0.598, 0.6675, 0.6911], ["Ba", 0.4333, 0.1051, 0.5531], ["O", 0.907, 0.9006, 0.4174], ["Ba", 0.5064, 0.1944, 0.7179], ["La", 0.2499, 0.2604, 0.9523], ["La", 0.4646, 0.9586, 0.7875], ["Ba", 0.8277, 0.5418, 0.5721], ["Ba", 0.7171, 0.2319, 0.5308], ["O", 0.9445, 0.1911, 0.695], ["O", 0.1895, 0.0089, 0.6646], ["Ba", 0.826, 0.0572, 0.7344], ["O", 0.7865, 0.432, 0.6918], ["O", 0.0254, 0.0305, 0.5918], ["O", 0.8939, 0.826, 0.9796], ["Ba", 0.0015, 0.7214, 0.4589], ["O", 0.3293, 0.5376, 0.5085], ["O", 0.5249, 0.2822, 0.6498], ["O", 0.247, 0.261, 0.8901], ["Ba", 0.0146, 0.2295, 0.8837], ["O", 0.6867, 0.9464, 0.5141], ["O", 0.8555, 0.2713, 0.6066], ["Ba", 0.9544, 0.6299, 0.8398], ["O", 0.1024, 0.6643, 0.9796], ["O", 0.5618, 0.1849, 0.9669], ["La", 0.1074, 0.6379, 0.6385], ["O", 0.3793, 0.9031, 0.4193], ["Ba", 0.4859, 0.2441, 0.4525], ["O", 0.2889, 0.069, 0.9544], ["Ba", 0.9217, 0.92, 0.5449], ["O", 0.2613, 0.6728, 0.8778], ["O", 0.0432, 0.4508, 0.8778], ["Ba", 0.4659, 0.7889, 0.8773], ["O", 0.1537, 0.381, 0.6662], ["Ba", 0.6989, 0.2977, 0.9266], ["La", 0.9397, 0.3633, 0.6607], ["Ba", 0.9865, 0.5083, 0.9402], ["O", 0.6264, 0.0864, 0.5842], ["O", 0.5514, 0.4356, 0.8978], ["O", 0.6187, 0.9587, 0.8311], ["Ba", 0.2247, 0.9747, 0.6029], ["La", 0.6368, 0.1659, 0.8301], ["O", 0.2445, 0.7543, 0.6076], ["Ba", 0.8462, 0.9703, 0.8829], ["O", 0.5721, 0.0365, 0.4361], ["O", 0.053, 0.9408, 0.7347], ["O", 0.7455, 0.7193, 0.4488], ["O", 0.8003, 0.7745, 0.5847], ["Ba", 0.7771, 0.0293, 0.4612], ["O", 0.0792, 0.8329, 0.5099], ["Ba", 0.7163, 0.5007, 0.4572], ["La", 0.6015, 0.4697, 0.6716], ["La", 0.2689, 0.4943, 0.7136], ["O", 0.8673, 0.398, 0.4145], ["O", 0.2155, 0.7376, 0.4461], ["O", 0.3494, 0.4574, 0.5858], ["La", 0.0179, 0.2151, 0.5708], ["O", 0.9421, 0.7045, 0.9074], ["La", 0.3006, 0.0769, 0.8654], ["Ba", 0.9664, 0.7388, 0.729], ["O", 0.0932, 0.7161, 0.7951], ["Ba", 0.274, 0.5192, 0.4459], ["O", 0.886, 0.8636, 0.8253], ["O", 0.3624, 0.9417, 0.5157], ["Ba", 0.2764, 0.7327, 0.5374], ["O", 0.3871, 0.5019, 0.6657], ["O", 0.3877, 0.3546, 0.987], ["O", 0.501, 0.6612, 0.8187], ["Ba", 0.4892, 0.5204, 0.9524], ["O", 0.6157, 0.3606, 0.8185], ["O", 0.2507, 0.2799, 0.4511], ["La", 0.7774, 0.7146, 0.6454], ["O", 0.4288, 0.9831, 0.7264], ["O", 0.7138, 0.9508, 0.9439], ["O", 0.5015, 0.4698, 0.4314], ["Ba", 0.7483, 0.3886, 0.7613], ["Ba", 0.527, 0.8437, 0.4805], ["O", 0.6062, 0.835, 0.6338], ["O", 0.4457, 0.9946, 0.8966], ["Ba", 0.9683, 0.9785, 0.6585], ["Ba", 0.2451, 0.8561, 0.7095], ["O", 0.7221, 0.4439, 0.5206], ["La", 0.7115, 0.7948, 0.8134], ["O", 0.2279, 0.4784, 0.945], ["O", 0.6849, 0.7185, 0.8762], ["O", 0.9526, 0.5292, 0.6249], ["La", 0.6203, 0.5291, 0.8476], ["O", 0.0891, 0.0923, 0.4209], ["O", 0.4258, 0.1385, 0.8176], ["O", 0.681, 0.1686, 0.7709], ["O", 0.7553, 0.5907, 0.8005], ["O", 0.3782, 0.8673, 0.9833], ["Ba", 0.5268, 0.5175, 0.5465], ["Ba", 0.0814, 0.9275, 0.8047], ["La", 0.6018, 0.8871, 0.6958], ["La", 0.3244, 0.3406, 0.6322], ["O", 0.2693, 0.4851, 0.8187], ["O", 0.4681, 0.2771, 0.5183], ["O", 0.354, 0.6535, 0.7485], ["O", 0.7899, 0.1768, 0.875], ["La", 0.5457, 0.635, 0.7519], ["Ba", 0.0094, 0.292, 0.4703], ["O", 0.668, 0.0789, 0.685], ["La", 0.2779, 0.3655, 0.5346], ["O", 0.9746, 0.7635, 0.655]]}, "definitions": "The barrier for holes is the channel's valence edge less the insulator's, and that for electrons is the insulator's conduction edge less the channel's. By our own rule, the glass's valence edge passes over one filled level for every 20 anions, which in oxides usually puts it 0.2 to 0.7 eV under the highest, and with nitrogen can put it further. Its conduction edge passes over up to as many empty levels that are spread over fewer than ten atoms.", "run_times": ["r²SCAN and HSE06 on the channel's crystal in our DFT code (8 atoms): 279 s on 16 vCPUs (AMD EPYC).", "melt, quench and vibrations of the glass with PET-MAD, 6 runs (88 atoms): 822 to 1,468 s each on 4 vCPUs (AMD EPYC, Intel Xeon).", "r²SCAN relaxation of the glass in our DFT code, 6 runs (88 atoms): 167 to 626 s each on 16 vCPUs (AMD EPYC, Intel Xeon).", "levels of the glass in our DFT code, once with HSE06 and twice with dielectric-dependent PBE0, 6 runs (88 atoms): 311 to 459 s each on 16 vCPUs (AMD EPYC, Intel Xeon).", "melt and quench of the insulator on the channel with PET-MAD, 10 runs (221 atoms): 669 to 2,112 s each on 16 vCPUs (AMD EPYC, Intel Xeon).", "r²SCAN relaxation of the stack in our DFT code, 10 runs (221 atoms): 348 to 689 s each on 16 vCPUs (AMD EPYC, Intel Xeon)."]}